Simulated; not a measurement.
{"formula": "Hf3Ge2", "space_group": "P4/mbm", "property": "relaxed structure and ground state", "method": {"name": "LDA", "program": "dft", "in_general": "The crystal is relaxed with density functional theory in a plane-wave PAW code, using LDA, the local density approximation, with spin. DFT starts from a learned potential's guess (PET-MAD or PET-OMat) where that lies near the starting structure, and from the starting structure too where the guess goes far. A few collinear magnetic orders are tried wherever a moment survives, and the relaxation keeps the starting symmetry unless such an order lowers it. All this is at 0 K, for perfectly ordered crystals, without zero-point energy, spin–orbit coupling, a Hubbard U or long-range dispersion forces.", "caveats": ["Its PAW files were made for PBE, and in tests two programs' LDA formation energies typically differed by 0.01 eV per atom, and by 0.02 in oxides."]}, "values": {"volume_Å3_per_atom": 17.8, "density_g_per_cm3": 12.7, "formation_energy_eV_per_atom": -0.784, "band_gap_eV": 0.0, "magnetic_order": "none"}, "structure": {"cell": {"a": 7.02, "c": 3.613}, "sites": [["Hf", "2a", 0, 0, 0], ["Hf", "4h", 0.171, 0.671, 0.5], ["Ge", "4g", 0.37, 0.87, 0]], "relaxed_in": "LDA", "starting_structure": "a calculated one from the Materials Project", "before_relaxation": {"space_group": "P4/mbm", "cell": {"a": 7.1, "c": 3.701}, "sites": [["Hf", "2a", 0, 0, 0], ["Hf", "4h", 0.17, 0.67, 0.5], ["Ge", "4g", 0.3695, 0.8695, 0]]}}, "notes_on_the_results": {"notes": ["Relaxed Hf₃Ge₂: space group P4/mbm, 10 atoms in the primitive cell, 17.80 Å³ per atom, 12.70 g/cm³", "Neighbours: Hf1 has 4 Ge at 2.75 Å and 10 Hf (8 at 3.17 and 2 at 3.61 Å). Hf2 has 6 Ge (2 at 2.68 and 4 at 2.79 Å) and 5 Hf (4 at 3.17 and 1 at 3.40 Å). Ge has 1 Ge at 2.58 Å and 8 Hf (2 at 2.68, 2 at 2.75 and 4 at 2.79 Å).", "Formation energy: −0.784 eV per atom, from hcp Hf (space group P6_3/mmc) and Ge (space group Fd-3m).", "Magnetism: no moments. No lower state came from starting with parallel spins.", "Band gap (LDA): none, so it is a metal. The density of states at the Fermi level, averaged over about 0.1 eV, is 0.68 per eV per atom."]}, "run_times": {"this_calculation": ["LDA single point, 5 runs (10 atoms): from 5 s (180 k-points, light settings) to 13 s (180 k-points, spin-polarised, light settings) on 4 vCPUs (AMD EPYC), summing to 43 s.", "LDA relaxation (10 atoms, 216 k-points, 5 steps): 10 s on 4 vCPUs (AMD EPYC).", "LDA single point with band energies (10 atoms, 252 k-points, bands at 138 k-points): 18 s on 4 vCPUs (AMD EPYC).", "Together these used 4.7 vCPU-minutes."]}}